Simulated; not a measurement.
{"formula": "RbAuF6", "space_group": "R-3m", "property": "refractive index and optical absorption", "method": {"name": "r²SCAN by independent particles, moved to HSE06's gap, without excitons, local fields, phonons or spin–orbit coupling", "program": "dft", "known_error": "In our tests on 54 crystals with direct gaps over 1.2 eV, it missed the refractive index measured below the gap by 3% on average, while Abbe numbers were about a quarter too high, and absorption near the edge was often only half the measured."}, "notes": ["If p, d or f levels of Au form a band edge, spin–orbit coupling mixes them, which can brighten a weak or forbidden transition, though not one that parity forbids.", "If this gap lies between the filled and the empty d levels of Au, excitations within that shell can absorb light far below it.", "The onsets share the error of HSE06's gap. In our one test on a compound with trivalent Cu, Ag or Au, the mixed-valent AgO, HSE06's gap was a few tenths of an eV narrower than the measured one, though it often overstates other metals' gaps between d levels.", "Coordinates of k are in the reciprocal axes of the conventional cell.", "The remaining notes are on the crystal's structure and ground state.", "In our tests on compounds of Rh, Ir, Pd, Pt or Au with oxygen or a halogen, the gap in r²SCAN was typically 30 to 50% narrower than HSE06's, which may itself be too wide."], "caution": "The crystal's structure or ground state is in some doubt; see the notes after the results.", "structure": {"cell": {"a": 7.774, "c": 7.549}, "sites": [["Rb", "3a", 0, 0, 0], ["Au", "3b", 0, 0, 0.5], ["F", "18h", 0.1137, 0.8863, 0.6512]], "relaxed_in": "r²SCAN", "starting_structure": "a calculated one from the Alexandria database"}, "values": {"refractive_index_at_long_wavelengths": 1.66, "electronic_permittivity": 2.75, "refractive_index_at_589_nm": 1.69, "refractive_index_at_589_nm_by_polarisation": {"across c": 1.68, "along c": 1.71}, "birefringence_at_long_wavelengths": 0.03, "birefringence_at_589_nm": 0.033, "abbe_number": 30, "onset_of_direct_absorption_at_1_per_μm_eV": 4.71, "onset_above_band_gap_eV": 0.23, "onset_of_direct_absorption_at_10_per_μm_eV": 5.86, "direct_absorption_at_589_nm_per_μm": 0, "efficiency_of_an_ideal_solar_cell_0.5_μm_thick_by_direct_absorption_percent": 0.0}, "ground_state": {"method": "r²SCAN", "program": "dft", "energy_above_hull_meV_per_atom": 6, "magnetic_order": "none"}, "notes_on_the_results": {"notes": ["Every transition is moved up by 1.65 eV, which makes the least direct gap 4.48 eV, as in HSE06. That is also its band gap.", "The transition across r²SCAN's least direct gap, at the zone-boundary point k = (0.5, 0.5, 0), is forbidden or nearly so: its Kane energy 2|p|²/m is under 0.01 eV. The first transition at that point whose mean Kane energy is 1 eV or more lies 2.76 eV higher.", "The polarisations' onsets lie close together: their spread, from where one reaches 1 per μm to where all do, is 0.03 eV.", "Up to 11 eV, the mean ε₂, smoothed by 0.1 eV, has peaks of 0.33 at 4.9 eV, 4.7 at 6.2 eV and 14 at 7.6 eV.", "In hindsight, the test on AgO probably shows no error of HSE06's.", "The remaining notes are on the crystal's structure and ground state.", "The crystal lies 6 meV per atom above another structure of this formula, one from our own calculations in space group R-3."]}, "run_times": {"this_property": ["HSE06 single point with band energies (8 atoms, 108 k-points, bands at 2 k-points): 16 s on 16 vCPUs (Intel Xeon).", "r²SCAN single point with independent-particle optics (8 atoms, 175 k-points, 63 bands, k·p interpolation between the k-points): 13 s on 4 vCPUs (AMD EPYC).", "r²SCAN single point with independent-particle optics (8 atoms, 175 k-points, 1 k-point for the optics, 15 empty bands): 6 s on 4 vCPUs (AMD EPYC).", "Together these used 5.5 vCPU-minutes."]}}